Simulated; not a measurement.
{"formula": "MgIr2Ge2", "space_group": "P4/nmm", "property": "orbital make-up of the electronic states", "method": {"name": "r²SCAN, with Löwdin's projections of the states", "program": "our DFT code", "known_error": "In our tests on 61 crystals, our DFT code and VASP agreed within 0.05 eV on a centre and 1 point on a share nine times in ten, but another choice of orbitals often changes a share by 10 to 60% of itself, and typically moves a centre by 0.1 eV, or by 0.3 for an early metal's d and 0.7 for a metal's p."}, "notes": ["Our DFT code projects the states on free atoms' orbitals, made orthogonal by Löwdin's method, and our own script averages over energy, so counts and shares are approximate.", "A shell's centre is the mean energy of the middle 80% of its filled states, over all its element's atoms, and its marks are the means around their 10% and 90% points. Its count includes its share of the bonds, so a formally empty shell has one too.", "Energies are from the Fermi level, and states are counted down to −12 eV, or −17 for Ge 4s and Ge 4p. A shell may have gaps between its marks, so its centre is a mean and needn't be a level. Weight in a distant band can pull a mark far out, and the centre too.", "Densities of states are of both spins, and are converged to about 5%, except beside narrow peaks and in dips. Those at the Fermi level are averaged over about 0.1 eV, so beside a steep edge they take in its tail.", "The rest of the states lies in shells that aren't named, such as most elements' outer s, or in no orbital, as between the atoms. Most metals' empty p shells aren't projected on, so their neighbours' counts and shares take in part of that weight.", "These states are calculated without spin–orbit coupling, which would split Ir 5d."], "structure": {"origin_choice": 2, "cell": {"a": 4.007, "c": 10.575}, "sites": [["Mg", "2c", 0.25, 0.25, 0.2353], ["Ir", "2a", 0.75, 0.25, 0], ["Ir", "2c", 0.25, 0.25, 0.6382], ["Ge", "2b", 0.75, 0.25, 0.5], ["Ge", "2c", 0.25, 0.25, 0.8668]], "relaxed_in": "r²SCAN", "starting_structure": "a calculated one from the Alexandria database"}, "values": {"filled_shells": {"Ir 5d": {"electrons_per_atom": 8.2, "centre_eV": -3.35, "lower_mark_eV": -6.0, "upper_mark_eV": -1.4}, "Ge 4s": {"electrons_per_atom": 1.4, "centre_eV": -9.89, "lower_mark_eV": -11.9, "upper_mark_eV": -4.1}, "Ge 4p": {"electrons_per_atom": 2.9, "centre_eV": -4.67, "lower_mark_eV": -7.7, "upper_mark_eV": -1.3}}, "states_at_the_fermi_level_per_eV_per_atom": 0.31, "mean_states_per_eV_per_atom_in_ranges_from_the_fermi_level": {"−1.5 to 0 eV": 0.4, "−0.3 to 0 eV": 0.23, "0 to 0.3 eV": 0.35, "0 to 1.5 eV": 0.37}, "shares_at_the_fermi_level_percent": {"Ir 5d": 43, "Ge 4p": 34, "Ge 4s": 6, "the rest": 17}, "states_at_the_fermi_level_per_eV_per_atom_of_its_element": {"Ir 5d": 0.34, "Ge 4s": 0.047, "Ge 4p": 0.27}}, "ground_state": {"method": "r²SCAN", "program": "our DFT code", "energy_above_hull_meV_per_atom": 79, "magnetic_order": "none"}, "notes_on_the_results": {"notes": ["Within 1.5 eV of the Fermi level the density of states, per eV and atom and averaged over about 0.1 eV, is highest (0.70) at −1.45 eV. Within 1.5 eV of the Fermi level it is lowest (0.21) at −0.25 eV."]}, "run_times": {"this_property": ["Our DFT code, r²SCAN single point with density of states (10 atoms, 324 k-points, 1,792-point k-mesh for the density of states): 22 s on 16 vCPUs (Intel Xeon)."]}}